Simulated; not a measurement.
{"formula": "Sr(SCN)2", "space_group": "C2/c", "property": "point defect", "of": {"defect": "interstitial Sr"}, "method": {"name": "r²SCAN supercell at one k-point, searched from several starting structures in PBEsol, corrected for its size, and set against HSE06's band edges", "program": "VASP 6.6.1, with our DFT code for the band edges and the permittivity, and pydefect 0.10.1 for the correction"}, "notes": ["Charges from +2 to −4 were calculated, in a supercell of 56 atoms whose images lie 10.5 Å apart. There, at one mean-value k-point, away from Γ, VASP relaxed 16 defect structures with PBEsol, and then, with r²SCAN, the best at each charge that the defect held. A relaxation stops, often at its first step in the second functional, once it is predicted to gain under 4 meV more in the first or 8 meV in the second, and that gain is counted. One that runs out of steps may have up to 50 meV left. The size correction (after Kumagai and Oba) uses a static permittivity of 5.4 to 6.9 by axis.", "Only its likeliest places were calculated, so a lower one may have been missed. Only the nearest neighbours are listed, so longer bonds may be left out.", "The remaining notes are on the crystal's structure and ground state.", "The gap in r²SCAN is typically 20 to 30% too narrow, by our tests."], "caution": "Some of these results are doubtful; see the notes after them.", "structure": {"cell": {"a": 10.012, "b": 6.613, "c": 8.127, "beta": 90.42}, "sites": [["Sr", "4e", 0, 0.095, 0.25], ["C", "8f", 0.1182, 0.3594, 0.8957], ["N", "8f", 0.0592, 0.2187, 0.9467], ["S", "8f", 0.2012, 0.4502, 0.3228]], "relaxed_in": "r²SCAN", "starting_structure": "a measured one from the Crystallography Open Database"}, "values": {"stable_charges": null, "transition_levels": null, "formation_energy_with_fermi_level_at_valence_band_top_eV": null, "formation_energy_with_fermi_level_in_mid_gap_eV": null}, "ground_state": {"method": "r²SCAN", "program": "our DFT code", "energy_above_hull_meV_per_atom": 144, "magnetic_order": "none"}, "notes_on_the_results": {"notes": ["The band edges are HSE06's, by our DFT code, 5.0 eV apart. Aligned by the mean electrostatic potential, HSE06's valence-band top lies 0.41 eV below r²SCAN's, and its conduction-band bottom 0.35 eV above r²SCAN's, whose gap is 4.25 eV with the supercell's settings. Unless it is said below, a deep level stays put while those edges move, so its depth changes by that edge's shift.", "The defect's levels aren't settled, since at a charge of −2, −3 and −4 the whole cell rearranged. Started from the same rearrangement, the perfect supercell gains nothing that matters in PBEsol, so the rearrangement is the defect's own, and reaches too far for this cell.", "The study goes on without counting those runs of the defect, so none of the numbers below is settled. That leaves no calculated state at a charge of −3, though one there may be stable. It may lie far lower, so any formation energy below may be far too high, and any charge beyond those that were calculated is a guess. As the Fermi level rises through the gap, the defect's charge goes from +2 to 0, then −1. (+2/0) lies 2.74 eV above the valence-band top and 2.27 eV below the conduction-band bottom. It takes more than one electron at once (negative U), and there the charge +1 lies 0.46 eV higher. (0/−1) lies 4.39 eV above the valence-band top and 0.62 eV below the conduction-band bottom.", "At a charge of +2, it has 3 N at 2.66 to 2.73 Å, 4 S at 2.90 to 3.21 Å and 1 C at 3.09 Å, and 2 S atoms have moved 0.8 to 1.0 Å away from it. At a charge of 0, it has 4 C at 2.60 to 3.37 Å, 3 S at 2.65 to 3.06 Å, 3 N at 2.74 to 2.96 Å and 1 Sr at 3.62 Å, and one C atom has moved 0.8 Å off its site. At a charge of −1, with one unpaired electron and 64% of the atoms' spin on one C and one N, it has 3 C at 2.58 to 2.99 Å, 2 N at 2.62 to 2.88 Å and 3 S at 2.68 to 3.02 Å, and one C atom has moved 0.9 Å off its site.", "Formation energy, not settled: 3.73 eV with the Fermi level in mid-gap (−1.27 eV at the valence-band top and 3.59 eV at the conduction-band bottom), with a chemical potential, counted from the element at 0 K, of −4.93 eV for Sr, in equilibrium with elemental S and solid SrS from the Materials Project. By these energies the crystal can't form from N₂ at 1000 K and 1 bar (−1.03 eV for N), so, of the growths that its competing phases allow, the one that needs the least of that gas is taken, whether or not it is the best. Where the energy is below zero, the defect would form until it had moved the Fermi level. These energies put the crystal 140 meV per atom above its competing phases of other formulas, so it is taken as level with them, which narrows the chemical potentials' range or fixes them.", "At a charge of +1 the defect can capture an electron from the conduction-band bottom, which frees 2.73 eV. Its luminescence isn't settled, since its levels aren't, so these numbers are only for information. The atoms then rearrange, by 53.0 amu^½ Å in mass-weighted distance, and give 1.83 eV to phonons, so the emission peaks at 0.91 eV. Of that relaxation, 0.26 eV is the correction for the cell's size, mostly for the ions' polarisation beyond it. The motion and its forces are only those within the cell. An atom moves by 1.5 Å or more, so that distance is too long if a like site lies nearer. By the forces that set off that motion, the phonons' mean energy is 41 meV, and so the Huang–Rhys factor is 45. That makes the band 0.64 eV wide at half its height in the cold, and 0.79 eV at 300 K. The two states' parabolas cross 0.11 eV up, which is the classical barrier to capture without light. Any error in HSE06's gap passes into these energies. This capture is at the level (+1/0), 2.27 eV above the valence-band top and 2.73 eV below the conduction-band bottom. That isn't among the levels above, since the state at a charge of +1 misses being stable by 0.46 eV where it comes nearest. In that state, with one unpaired electron and 79% of the atoms' spin on one N, one C and one S, it has 3 N at 2.67 to 2.76 Å, 4 S at 2.88 to 3.22 Å and 1 C at 2.91 Å, and 2 S atoms have moved 0.8 to 1.0 Å away from it.", "At a charge of −2, −3 and −4 at least one starting structure didn't settle, or rearranged the whole cell, and is left out. At a charge of −1 the defect has more electrons than its kind usually holds. The extra electrons may be trapped on the host's atoms beside it, and no run shows whether they would be lower if trapped far away.", "These further numbers aren't settled. States at a charge of −2, −3 and −4 aren't counted, since the whole cell rearranged. If they are counted, then by r²SCAN's own states, at +2, +1, 0, −1, −2, −3 and −4, (0/−2) lies 1.05 eV below the conduction-band bottom, (−2/−4) lies 0.37 eV below the conduction-band bottom and the uncounted state at a charge of −3 misses being stable by 1.94 eV. A carrier in a wide orbital is counted from its band edge there, and moves with it from r²SCAN to HSE06. The energy of so spread an electron depends on the cell. At its one k-point, the perfect crystal's lowest empty level lies 0.04 eV above the conduction-band bottom."], "on_the_method": {"known_error": "This sort of defect wasn't checked systematically, but donors' levels deeper than 0.1 eV were 0.4 eV from measured ones on average, and anion vacancies' 0.6 eV; formation energies were 0.5 eV off for Schottky and Frenkel pairs, nearly all in halides, and a like calculation of neutral oxygen vacancies was 0.8 eV off."}}, "run_times": {"this_property": ["Our DFT code, r²SCAN single point (14 atoms, 45 k-points): 9 s on 4 vCPUs (AMD EPYC).", "Our DFT code, HSE06 single point with band energies (14 atoms, 24 k-points, bands at 8 k-points): 95 s on 16 vCPUs (AMD EPYC).", "Our DFT code, r²SCAN single point with band energies (14 atoms, 75 k-points, bands at 4 k-points): 10 s on 4 vCPUs (AMD EPYC).", "Our DFT code, r²SCAN DFPT Γ-point phonons, permittivity and Born charges with their ground state (14 atoms, 45 k-points, further k-points of its own for the field's response): 19 s on 16 vCPUs (AMD EPYC).", "pydefect, finite-size charge corrections, 25 runs: 2 to 4 s each on 4 vCPUs, summing to 57 s.", "Its runs, timed or not, include those on the perfect crystal, and any on an element, but not those behind its hull of competing phases."]}}